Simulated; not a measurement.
{"step": "AlH(acac)* → AlH* + acac*", "abbreviations": {"acac": "acetylacetonate, C5H7O2"}, "face": "Ir(111)", "about": "Part of a network of reactions for the thermal atomic layer deposition of Ir on itself. The slab was cut from the crystal at rev-vdW-DF2's lattice (a = 3.859 Å), and is 11.1 Å thick, with its lowest 67% of atoms held. In rev-vdW-DF2's tests of this slab with Cl, CO and an adatom, a finer k-mesh than the energies' moved an energy of adsorption by up to 0.02 eV (1.0%), a wider cell (where the site was the same) by 0.05 eV (2.3%), and more held layers by 0.06 eV (2.9%), where the percentages are of those energies' mean size.", "method": "Plane-wave PAW DFT in our DFT code. rev-vdW-DF2 made the structures and vibrations, from starts that learned potentials proposed, and r²SCAN+rVV10, optB88-vdW and RPBE are single points on those structures. optB88-vdW is close kin to rev-vdW-DF2, so their agreement shows little, and RPBE has no dispersion, so it binds large fragments too weakly. A star marks what is adsorbed. Each fragment is alone in its cell on a clean face, where a film that grows is crowded and rough. Energies are electronic, with no zero-point energy unless they say so. The slab is Ir96, with its lowest 64 atoms held, in a cell of 1.03 nm² by 30 Å, with a dipole correction. Its k-mesh is 2×2 shifted for structures and 3×3 shifted for energies, which are extrapolated from a Gaussian smearing of 0.2 eV. Each energy had a search for lower electronic states. rev-vdW-DF2's also tested for a magnet, and the other methods have spin only where it found one. Wavenumbers are with the slab held still, so by the reduced mass the stretch of a bond to one of its atoms is too low, by up to about half where that atom is much the lighter. Reactants and products are each at their lowest found, and apart, from runs that aren't among those timed here. Atoms count as bonded within 1.22 times the sum of their covalent radii plus 0.1 Å, and hollows of different stacking aren't told apart.", "search": "The learned potential PET-MAD began 32 scans, and refined the lowest, which it also tried at 24 other places. Another learned potential climbed from 32 copies of the lowest tops. A second search began from a low pose of AlH(acac)* that DFT had relaxed. DFT tried 3 of the lowest paths, and a lower one may exist. Moves between sites and conformers are taken to be faster than the step. One calculator jumped between all these structures, which is the likely cause of any warning on its trajectory's energy.", "known_errors": ["Against 15 barriers of small molecules on Ru, Rh, Ir and NiAl, derived from measurements (three are those of functionals that match molecular beams, one of them RPBE), the mean absolute error was 0.41 eV (46% of the mean size) in rev-vdW-DF2, 0.50 (55%) in r²SCAN+rVV10, 0.35 (39%) in optB88-vdW and 0.16 (18%) in RPBE. On average rev-vdW-DF2 put the 7 from the gas 0.56 eV (77%) too low, the 5 splittings on the surface 0.29 eV (31%) too low and the 3 recombinations 0.28 eV (22%) too high. In rev-vdW-DF2, 29 differences between them of over 0.2 eV (0.87 on average) were 58% off, and 86% had the right sign. So rev-vdW-DF2 missed our pass mark (0.2 eV and 25%, with differences under 50% off and 85% right in sign). RPBE met it. Trends between faces are barely tested. No measured case had a halogen, a precursor or a large ligand, or was on Mo or a silicide.", "In all 26 whole reactions that were checked against tabulated enthalpies (of metal halides, carbonyls and RuO₄), all four methods put the way from the gaseous precursor to the film too far uphill, by a mean 1.6 to 1.9 eV a molecule (47% to 57% of the mean size). Their spread doesn't show this error, and how it's shared among the steps is unknown.", "A random 162 steps were searched again on PET-MAD alone, about three times as hard and from another seed. In rev-vdW-DF2 its top was over 0.1 eV lower (about 14% of a typical barrier) in 24, and that much higher in 11. Only 10 of the lower ones were converged saddles that lead to the products, and those were at most 0.5 eV lower.", "As a test of the program alone, VASP made r²SCAN+rVV10 single points on the same structures for 1099 steps of smaller fragments without spin. Its barriers differed from our DFT code's by a mean 0.004 eV (0.6% of their mean size), and by at most 0.03."], "outcome": "The top is a saddle that was converged on DFT's forces, with a negative curvature along its mode. DFT relaxations from its two sides gave the structures before and after it. Those could stop at 0.05 eV/Å, so either may be a shelf and no true minimum. It's the highest point of a path of several stages, not all of which DFT followed.", "top_above_the_reactants_eV": {"rev-vdW-DF2": 2.01, "r²SCAN+rVV10": 2.05, "optB88-vdW": 2.06, "RPBE": 2.77, "range": "0.76 eV, 34% of their mean size (0.05 eV without RPBE)"}, "reaction_energy_eV": {"rev-vdW-DF2": 1.58, "r²SCAN+rVV10": 1.62, "optB88-vdW": 1.71, "RPBE": 2.36, "range": "0.78 eV, 43% of their mean size (0.13 eV without RPBE)", "signs": "agree"}, "rates": {"about": "By transition-state theory, at kT/h over the highest in free energy of the top and the two sides, with no tunnelling, diffusion or count of equivalent paths. Where two fragments meet, a constant is per site, and is to be multiplied by both coverages. The adsorbate's atoms vibrate harmonically on a rigid slab, with imaginary modes and those under 50 cm⁻¹ raised to that, which understates the entropy of what is loosely bound.", "°C": [200, 300, 400], "forward": {"rev-vdW-DF2_zero_point_change_to_the_top_eV": -0.09, "rev-vdW-DF2_prefactor_over_the_top_at_300_°C_per_s": "2.6e+12", "log10_rate_constant_per_s": {"rev-vdW-DF2": [-8.1, -4.5, -1.9], "r²SCAN+rVV10": [-8.5, -4.8, -2.2], "optB88-vdW": [-8.7, -4.9, -2.3], "RPBE": [-16.2, -11.2, -7.6], "range": [8.1, 6.7, 5.7], "range_without_RPBE": [0.6, 0.4, 0.4]}}, "backward": {"rev-vdW-DF2_zero_point_change_to_the_top_eV": -0.02, "rev-vdW-DF2_prefactor_over_the_top_at_300_°C_per_s": "7.5e+13", "log10_rate_constant_per_s": {"rev-vdW-DF2": [9.4, 10.3, 10.8], "r²SCAN+rVV10": [9.5, 10.3, 10.9], "optB88-vdW": [10.3, 11.0, 11.5], "RPBE": [9.7, 10.5, 11.0], "range": [0.9, 0.7, 0.7], "range_without_RPBE": [0.9, 0.7, 0.7]}}}, "in_rev-vdW-DF2": {"apart": {"AlH(acac)*": "Al to 3 Ir; H to 1 Ir", "AlH*": "Al to 3 Ir", "acac*": "O to 1 Ir (×2); C to 1 Ir (×2)"}, "along_the_path": {"before": {"eV_against_the_top_on_the_structures_mesh": -0.34, "parting_Al1–O7_Å": 1.87, "bonded": "Al to 3 Ir; C to 1 Ir; O to 1 Ir"}, "top": {"eV_against_the_top_on_the_structures_mesh": 0.0, "parting_Al1–O7_Å": 2.57, "bonded": "Al to 3 Ir; O to 1 Ir (×2); C to 1 Ir"}, "after": {"eV_against_the_top_on_the_structures_mesh": -0.14, "parting_Al1–O7_Å": 3.42, "bonded": "Al to 3 Ir; O to 1 Ir (×2); C to 1 Ir"}}, "at_the_top": {"bonds_to_the_slab_Å": {"Al1–Ir(s)": [2.44, 2.44, 2.99], "O7–Ir(s)": [2.22], "C8–Ir(s)": [2.2], "O15–Ir(s)": [2.15]}, "own_bonds_Å": {"C2–C6": 1.5, "C6–O7": 1.28, "C6–C8": 1.47, "C8–C10": 1.47, "C10–C11": 1.5, "C10–O15": 1.26, "Al1–H16": 1.59}, "bader_charge_e": 0.93, "bader_charges_e": {"Al1": 2.03, "C2": 0.0, "C6": 0.79, "O7": -1.15, "C8": -0.12, "C10": 0.83, "C11": 0.01, "O15": -1.07}, "work_function_eV": {"clean": 5.75, "with_it": 4.35}, "d_band_centre_of_the_bonded_atoms_when_clean_eV": -2.13, "largest_move_of_a_slab_atom_Å": 0.1, "wavenumbers_cm-1": "119i 50 62 80 96 98 119 152 195 197 220 241 256 348 373 425 427 444 468 524 565 631 844 874 942 967 980 987 997 1150 1188 1302 1331 1333 1385 1396 1415 1418 1431 1495 1868 2915 2931 2995 2998 3027 3047 3055", "structure_Å": "Al1 0.00 0.00 2.01; C2 -0.98 -4.43 3.33; H3 -1.02 -5.52 3.18; H4 -0.77 -4.23 4.39; H5 -1.94 -3.97 3.07; C6 0.13 -3.80 2.53; O7 0.03 -2.56 2.24; C8 1.35 -4.57 2.28; H9 1.30 -5.57 2.75; C10 2.61 -3.88 2.61; C11 3.52 -4.51 3.63; H12 4.51 -4.03 3.60; H13 3.08 -4.39 4.63; H14 3.62 -5.59 3.43; O15 2.91 -2.74 2.17; H16 0.00 0.17 3.59; Ir(s) -1.43 -0.11 0.04; Ir(s) 1.42 -0.10 0.03; Ir(s) 0.00 2.25 0.05; Ir(s) -0.02 -2.46 0.03; Ir(s) 1.36 -4.86 0.10; Ir(s) 2.76 -2.46 0.04"}}, "run_times": ["a search for a fragment's poses with the learned potential PET-MAD (112 atoms): 1,379 s on 16 vCPUs (AMD EPYC).", "a search for a step's saddles with the learned potential PET-MAD, 2 runs (112 atoms): 2,206 to 2,533 s each on 16 vCPUs (AMD EPYC).", "rev-vdW-DF2 search for a saddle and its ends in our DFT code, with the learned potential PET-MAD choosing the steps, 3 runs (112 atoms): 1,482 to 2,166 s each on 16 vCPUs (AMD EPYC, Intel Xeon).", "rev-vdW-DF2 relaxation of a slab in our DFT code (96 atoms): 58 s on 16 vCPUs (AMD EPYC).", "rev-vdW-DF2 single point on a slab in our DFT code, with a search for lower electronic states, 3 runs (96 to 112 atoms): 37 to 870 s each on 16 vCPUs (AMD EPYC, Intel Xeon).", "r²SCAN+rVV10 single point on a slab in our DFT code, with a search for lower electronic states, 2 runs (96 to 112 atoms): 276 to 423 s each on 16 vCPUs (AMD EPYC, Intel Xeon).", "optB88-vdW single point on a slab in our DFT code, with a search for lower electronic states, 2 runs (96 to 112 atoms): 70 to 159 s each on 16 vCPUs (AMD EPYC, Intel Xeon).", "RPBE single point on a slab in our DFT code, with a search for lower electronic states, 2 runs (96 to 112 atoms): 52 to 92 s each on 16 vCPUs (AMD EPYC, Intel Xeon).", "searches for saddles and their ends with a learned potential, and not DFT (112 atoms): 10 s on one shared H100.", "rev-vdW-DF2 force constants of an adsorbate by finite differences in our DFT code, 3 runs (112 atoms): 816 to 2,235 s each on 16 vCPUs (AMD EPYC, Intel Xeon)."]}